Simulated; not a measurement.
{"formula": "MgB4", "space_group": "Pnma", "property": "relaxed structure and ground state", "method": {"name": "SCAN", "program": "VASP 6.6.1", "in_general": "The crystal is relaxed with density functional theory in VASP, a plane-wave PAW code, using SCAN, a meta-GGA functional, with spin. DFT starts from a learned potential's guess (PET-MAD or PET-OMat) where that lies near the starting structure, and from the starting structure too where the guess goes far. A few collinear magnetic orders are tried wherever a moment survives, and the relaxation keeps the starting symmetry unless such an order lowers it. All this is at 0 K, for perfectly ordered crystals, without zero-point energy, spin–orbit coupling, a Hubbard U or long-range dispersion forces. VASP gives the energies, forces and stresses, and our own optimiser moves the atoms and the cell, with the stress corrected for the finite cutoff."}, "values": {"volume_Å3_per_atom": 8.81, "density_g_per_cm3": 2.55, "formation_energy_eV_per_atom": -0.161, "band_gap_eV": 0.43, "least_direct_gap_eV": 0.86, "magnetic_order": "none"}, "structure": {"cell": {"a": 5.466, "b": 4.367, "c": 7.385}, "sites": [["Mg", "4c", 0.0432, 0.25, 0.138], ["B", "4c", 0.0525, 0.25, 0.6478], ["B", "4c", 0.2214, 0.25, 0.8473], ["B", "8d", 0.1325, 0.0582, 0.4367]], "relaxed_in": "SCAN", "starting_structure": "a measured one from the Crystallography Open Database", "before_relaxation": {"space_group": "Pnma", "cell": {"a": 5.464, "b": 4.428, "c": 7.472}, "sites": [["Mg", "4c", 0.051, 0.25, 0.136], ["B", "4c", 0.059, 0.25, 0.646], ["B", "4c", 0.225, 0.25, 0.843], ["B", "8d", 0.13, 0.058, 0.434]]}}, "measured": ["Measured at an unlisted temperature: a = 5.464 Å, b = 4.428 Å and c = 7.472 Å (Comptes Rendus Hebdomadaires des Seances de l'Academie des Sciences, Serie C, Sciences Chimiques 275, 41, 1972; COD 1511477). The relaxed volume is 2.5% smaller. In the measured cell, the relaxed fractional coordinates put every atom within 0.05 Å of its measured place."], "notes_on_the_results": {"notes": ["Relaxed MgB₄: space group Pnma, 20 atoms in the primitive cell, 8.81 Å³ per atom, 2.55 g/cm³", "Neighbours: Mg has 13 B at 2.36 to 2.97 Å and 2 Mg at 3.02 Å [2 more B at 3.11 Å]. B1 has 6 B at 1.74 to 1.82 Å and 2 Mg at 2.75 Å. B2 has 4 B (2 at 1.70, 1 at 1.74 and 1 at 1.81 Å) and 3 Mg (1 at 2.36 and 2 at 2.62 Å). B3 has 5 B at 1.68 to 1.82 Å and 3 Mg (1 at 2.41, 1 at 2.46 and 1 at 2.68 Å).", "Formation energy: −0.161 eV per atom, from hcp Mg (space group P6_3/mmc) and α-rhombohedral B (space group R-3m).", "Magnetism: no moments survive from a start with parallel spins.", "Band gap (SCAN): 0.43 eV, indirect, from Γ to a point near k = (0.32, 0, 0.45). The least direct gap is 0.86 eV, at a point near k = (0, 0, 0.16). Here k is in the reciprocal axes of the conventional cell."]}, "run_times": {"this_calculation": ["VASP, SCAN single point, 2 runs (20 atoms): 1.7 min (36 k-points, spin-polarised, light settings) and 2.0 min (120 k-points) on 4 vCPUs (AMD EPYC).", "The learned potential PET-OMat, finite-difference Hessian to precondition DFT's relaxation (20 atoms): 11 s on 4 vCPUs (Intel Xeon).", "VASP, SCAN relaxation (20 atoms, 72 k-points, 4 steps): 2.8 min on 16 vCPUs (Intel Xeon).", "VASP, SCAN single point with band energies (20 atoms, 120 k-points, bands at 182 k-points): 5.8 min on 16 vCPUs (AMD EPYC).", "Together these used 2.6 vCPU-hours."]}}